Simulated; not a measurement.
{"formula": "Cr5MnRh6", "space_group": "Cmmm", "property": "relaxed structure and formation energy", "method": {"name": "r²SCAN", "program": "dft", "known_error": "On magnetic metals in our tests, it missed measured formation enthalpies by 0.08 eV per atom and volumes by 2% on average. Its competing phases and elements may have used any of our builds. Put on one zero, their energies agreed within 0.13 meV per atom in nine of ten, but about one magnetic run in fifty ended in another state."}, "notes": ["A learned potential took the relaxation's first steps, and DFT finished it. No distortion of lower symmetry was looked for, except any that an order of spins or orbitals brings, so the crystal may be unstable against one.", "In our tests the cohesive energies of 22 transition metals missed by 0.4 eV per atom on average, and a compound carries its elements' errors in proportion.", "The states at the Fermi level are averaged over about 0.1 eV.", "A label such as Cr1 counts that element's sites, in the structure's order.", "The formation energy is relative to antiferromagnetic bcc Cr, antiferromagnetic δ-Mn (lower in r²SCAN than its usual form) and fcc Rh.", "Our list of phases has no other structure of this formula, so none was compared.", "r²SCAN puts the magnetic metals Cr, Fe and Co too low in energy beside many of their compounds, so one that has been made can seem unstable, most of all where that element is among its competing phases. In our tests, the formation energies of CoSb, Co₂P, Zr₂Co, HfCo₂, FeGe, FeSi and Cr₃Si lay about 0.1 to 0.2 eV per atom above measured ones, but those of Pt's alloys with Cr or Fe (CrPt₃, FePt, FePt₃ and Fe₃Pt) lay about as far below.", "r²SCAN can give a metal moments that are too large, or that the real one lacks, and can choose the wrong order.", "r²SCAN's large moments on Cr made several metals' volumes over 5% too large in our tests."], "values": {"formation_energy_eV_per_atom": -0.202, "energy_above_hull_meV_per_atom": 1, "cohesive_energy_eV_per_atom": 4.64, "band_gap_eV": 0.0, "states_at_fermi_level_per_eV_per_atom": 0.97, "unenhanced_sommerfeld_coefficient_mJ_per_K2_per_mol_of_atoms": 2.29, "density_g_per_cm3": 9.48, "volume_Å3_per_atom": 13.61, "magnetic_order": "antiferromagnetic", "kind_of_order_is_decided_in_this_method": true, "net_moment_μB_per_formula_unit": 0.0, "dimensions_of_bonding": 3, "is_polar": false, "nearest_neighbours_Å": {"Cr–Rh": 2.65, "Mn–Rh": 2.66}, "neighbours": {"Cr1": "8 Rh at 2.65 Å and 4 Cr at 2.74 Å [cuboctahedron]", "Cr2": "8 Rh (6 at 2.65 and 2 at 2.66 Å) and 4 Cr (2 at 2.71 and 2 at 2.74 Å) [cuboctahedron]", "Cr3": "8 Rh (6 at 2.66 and 2 at 2.67 Å), 2 Cr at 2.72 Å and 2 Mn at 2.73 Å [cuboctahedron]", "Mn": "8 Rh at 2.66 Å and 4 Cr at 2.73 Å [cuboctahedron]", "Rh1": "6 Cr (2 at 2.65, 2 at 2.66 and 2 at 2.67 Å), 2 Mn at 2.66 Å and 4 Rh at 2.73 Å [cuboctahedron]", "Rh2": "7 Cr (4 at 2.65 and 3 at 2.66 Å), 1 Mn at 2.66 Å and 4 Rh at 2.73 Å [cuboctahedron]"}, "shortest_distances_of_other_pairs_Å": {"Mn–Mn": 3.86}, "lowest_mixture_of_other_formulas": [{"formula": "CrRh", "space_group": "Pmma", "share_of_atoms": 0.667, "formation_energy_eV_per_atom": -0.159, "structure_is_by_analogy": true}, {"formula": "CrMnRh2", "space_group": "P4/mmm", "share_of_atoms": 0.333, "formation_energy_eV_per_atom": -0.291, "structure_is_from": "Alexandria"}], "energy_above_that_mixture_meV_per_atom": 1}, "structure": {"cell": {"a": 3.858, "b": 11.594, "c": 7.306}, "sites": [["Cr", "2a", 0, 0, 0], ["Cr", "4i", 0, 0.3323, 0], ["Cr", "4j", 0, 0.333, 0.5], ["Mn", "2d", 0, 0, 0.5], ["Rh", "4l", 0, 0.5, 0.2488], ["Rh", "8n", 0, 0.1664, 0.2496]], "relaxed_in": "r²SCAN", "before_relaxation": {"source": "a calculated one from the Alexandria database", "space_group": "Cmmm", "cell": {"a": 3.813, "b": 11.601, "c": 7.267}, "sites": [["Cr", "2a", 0, 0, 0], ["Cr", "4i", 0, 0.3339, 0], ["Cr", "4j", 0, 0.3365, 0.5], ["Mn", "2d", 0, 0, 0.5], ["Rh", "4l", 0, 0.5, 0.2472], ["Rh", "8n", 0, 0.1672, 0.2498]]}}, "notes_on_the_results": {"notes": ["The hull is built from a list of measured and predicted phases of these elements, in the same method. Most of those were relaxed by a learned potential and then loosely by DFT, which in a few left the potential's cell as it was. Where a further search of such a phase's structure and magnetic order ended lower and lowers the hull, that result counts."]}, "run_times": {"relaxation_and_ground_state": ["The learned potential PET-OMat, first guess at the structure, which DFT may not use (12 atoms): 13 s on 4 vCPUs (AMD EPYC).", "r²SCAN single point, 18 runs (spin-polarised): from 14 s (12 atoms, 72 k-points) to 28 s (12 atoms, 192 k-points, light settings) on 4 vCPUs (AMD EPYC), summing to 7.2 min.", "r²SCAN single point, 33 runs (spin-polarised): from 9 s to 48 s (both of those: 24 atoms, 96 k-points, light settings) on 16 vCPUs (AMD EPYC), summing to 13 min.", "r²SCAN relaxation, 9 runs (spin-polarised): from 18 s (12 atoms, 216 k-points, 4 steps) to 81 s (24 atoms, 120 k-points, 11 steps) on 16 vCPUs (AMD EPYC), summing to 6.1 min.", "r²SCAN single point with band energies (24 atoms, 270 k-points, bands at 150 k-points, spin-polarised): 84 s on 16 vCPUs (AMD EPYC).", "Together these used 6.1 vCPU-hours."]}}